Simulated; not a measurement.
{"formula": "Ba2SrRhO6", "space_group": "Fm-3m", "property": "magnetic ordering temperature, exchange couplings and magnons", "method": {"name": "r²SCAN linear response, with a classical Monte Carlo", "program": "The DFT code and UppASD 6.0.2", "known_error": "On insulators it came within a fifth of the measured ordering temperature for 10 of 16 in our first test, but within a quarter for only 3 of 11 in a second, where it gave 0.5 to 5 times the measured one."}, "notes": ["These values belong to the calculated collinear order, which may well not be the real one, and another order would have others.", "The spins are turned slightly, with all the electrons free to relax, and the energy is mapped on E = −Σ J e·e over pairs of unit vectors, so a positive J favours parallel spins.", "The response is on a k-mesh of 108 points, with 212 empty bands and a smearing of 0.05 eV.", "The model leaves out anisotropy, which can hold a collinear order against a small gain.", "The Curie–Weiss temperature is much rougher than an ordering temperature, and can have the wrong sign where couplings compete.", "A coupling's neighbours are the number of such pairs that an atom of its first site has, on average.", "With the same couplings, quantum spins S would have mean-field and Curie–Weiss temperatures (S + 1)/S times as large as these classical ones.", "The remaining notes are on the crystal's structure and ground state.", "r²SCAN can choose the wrong magnetic order, or give one to a crystal that really has none."], "caution": "Some of these results are doubtful; see the notes after them.", "structure": {"cell": {"a": 8.545}, "sites": [["Ba", "8c", 0.25, 0.25, 0.25], ["Sr", "4a", 0, 0, 0], ["Rh", "4b", 0.5, 0.5, 0.5], ["O", "24e", 0.2759, 0, 0]], "relaxed_in": "r²SCAN", "starting_structure": "a calculated one from the Alexandria database"}, "values": {"neel_temperature_K": null, "mean_field_temperature_K": null, "curie_weiss_temperature_K": -197, "model_keeps_the_order": false, "magnon_bandwidth_meV": null, "mean_spins_with_what_they_induce_μB": {"Rh": 2.87}, "chief_couplings": [{"pair": "Rh–Rh", "distance_Å": 6.04, "neighbours": 12, "spins": "67% opposed", "J_meV": -4.35}, {"pair": "Rh–Rh", "distance_Å": 8.54, "neighbours": 6, "spins": "parallel", "J_meV": 0.23}, {"pair": "Rh–Rh", "distance_Å": 10.47, "neighbours": 24, "spins": "67% opposed", "J_meV": 0.01}]}, "ground_state": {"method": "r²SCAN", "program": "dft", "energy_above_hull_meV_per_atom": 10, "magnetic_order": "antiferromagnetic"}, "notes_on_the_results": {"notes": ["In this calculation it is an insulator, with a gap of 0.47 eV. That is judged on a k-mesh, between whose points so narrow a gap may close. The moment on O (0.17 μB) counts as induced, and not as a spin.", "All of one atom's couplings add up to: Rh +12.2 meV. In such a sum each counts as positive where it favours this order. The model fades them out between 7 and 14 Å, and each sum is of the faded ones, though the chief couplings are given whole. Pairs that the crystal's symmetry relates have different couplings in this order, which no Heisenberg model on a rigid lattice would give. The couplings are therefore averaged, and then add up to: Rh +18.6 meV. In the model, parallel spins lie 35 meV per spin above this order, with the structure held.", "In the model this order is stable against every small turn, so no spiral, canting or other order lies lower. That is for the averaged couplings. With those that were calculated, a small turn lowers this order's energy markedly, so a canted state or another order may lie lower.", "In a classical Monte Carlo (UppASD) it orders at 28 K, against 72 K in mean field. Couplings that oppose this order cancel 48% of those that favour it. The Monte Carlo's figure is sensitive to errors in that share.", "Magnons, by UppASD's linear spin-wave theory without anisotropy: their band is 25 meV wide, and long waves travel at 16 km/s in the fastest direction and 3.4 in the slowest.", "Since the couplings that were calculated leave this order far from stable, neither its ordering temperatures nor its magnons count as values.", "In our tests this response put near neighbours' couplings up to about 4 meV too far in favour of the order that it started from. With couplings as weak as these, that can decide whether the order is stable, and raise its temperature and its magnons' energies and speeds.", "The remaining notes are on the crystal's structure and ground state.", "The crystal lies 10 meV per atom above another structure of this formula, one from Alexandria in space group P2_1/c.", "Without a U, the gap in r²SCAN of a compound with moments on an open d shell can be several times too narrow.", "The ground state leaves out spin–orbit coupling, which is strong on Rh, and can change or remove the moments, and with them the order and any gap."]}, "run_times": {"this_property": ["r²SCAN single point (20 atoms, 64 k-points, spin-polarised, light settings): 16 s on 4 vCPUs (AMD EPYC).", "r²SCAN single point with exchange couplings (20 atoms, 108 k-points, spin-polarised): 2.9 min on 16 vCPUs (AMD EPYC).", "UppASD, classical Heisenberg Monte Carlo temperature scan with the model's ground state and spin waves (2 spins and 78 couplings per cell, supercells of some thousands of spins): 23 s on 16 vCPUs (AMD EPYC).", "Together these used 54 vCPU-minutes."]}}